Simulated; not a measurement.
{"formula": "Ti5Nb2Mo5", "space_group": "C2/m", "property": "relaxed structure and formation energy", "method": {"name": "r²SCAN", "program": "dft", "known_error": "On alloys and other crystals with few anions or none in our tests, it missed measured formation enthalpies by 0.05 eV per atom and volumes by 1.5% on average. Its competing phases and elements may have used any of our builds. Put on one zero, their energies agreed within 0.13 meV per atom in nine of ten, but about one magnetic run in fifty ended in another state."}, "notes": ["A learned potential took the relaxation's first steps, and DFT finished it. No distortion of lower symmetry was looked for, except any that an order of spins or orbitals brings, so the crystal may be unstable against one.", "The hull is built from a list of measured and predicted phases of these elements, in the same method. Most of those were relaxed by a learned potential and then loosely by DFT, which in a few left the potential's cell as it was.", "In our tests the cohesive energies of 22 transition metals missed by 0.4 eV per atom on average, and a compound carries its elements' errors in proportion.", "The states at the Fermi level are averaged over about 0.1 eV.", "A label such as Ti1 counts that element's sites, in the structure's order.", "The formation energy is relative to ω-Ti (lower in r²SCAN than its usual form), bcc Nb and bcc Mo.", "Our list of phases has no other structure of this formula, so none was compared."], "values": {"formation_energy_eV_per_atom": -0.099, "energy_above_hull_meV_per_atom": 10, "cohesive_energy_eV_per_atom": 5.47, "band_gap_eV": 0.0, "states_at_fermi_level_per_eV_per_atom": 0.96, "unenhanced_sommerfeld_coefficient_mJ_per_K2_per_mol_of_atoms": 2.26, "density_g_per_cm3": 7.69, "volume_Å3_per_atom": 16.28, "magnetic_order": "none", "dimensions_of_bonding": 3, "is_polar": false, "nearest_neighbours_Å": {"Ti–Mo": 2.67, "Nb–Mo": 2.69}, "neighbours": {"Ti1": "6 Mo (4 at 2.74 and 2 at 2.86 Å), 4 Ti (2 at 2.87 and 2 at 3.19 Å) and 4 Nb at 3.13 Å", "Ti2": "7 Mo (2 at 2.67 and 5 at 3.11 to 3.29 Å), 3 Nb (2 at 2.83 and 1 at 2.88 Å) and 4 Ti at 2.85 to 3.02 Å", "Ti3": "8 Mo (6 at 2.71 to 2.78 and 2 at 3.28 Å), 5 Ti at 2.85 to 3.19 Å and 1 Nb at 3.20 Å", "Nb": "6 Mo (5 at 2.69 to 2.79 and 1 at 3.27 Å), 6 Ti at 2.83 to 3.20 Å and 2 Nb at 3.29 Å", "Mo1": "8 Ti (4 at 2.67 and 4 at 3.28 Å), 4 Mo (2 at 2.72 and 2 at 2.75 Å) and 2 Nb at 3.27 Å", "Mo2": "3 Nb (2 at 2.69 and 1 at 2.79 Å), 4 Mo (1 at 2.75, 1 at 3.23 and 2 at 3.31 Å) and 7 Ti at 2.76 to 3.29 Å", "Mo3": "7 Ti (5 at 2.71 to 2.77 and 2 at 3.14 Å), 2 Nb at 2.72 and 2.78 Å and 5 Mo (1 at 2.72 and 4 at 3.23 to 3.31 Å)"}, "lowest_mixture_of_other_formulas": [{"formula": "Ti2NbMo2", "space_group": "R-3m", "share_of_atoms": 0.833, "formation_energy_eV_per_atom": -0.107, "structure_is_from": "OQMD"}, {"formula": "Ti3Mo2", "space_group": "R-3m", "share_of_atoms": 0.104, "formation_energy_eV_per_atom": -0.101, "structure_is_by_analogy": true}, {"formula": "TiMo2", "space_group": "I4/mmm", "share_of_atoms": 0.062, "formation_energy_eV_per_atom": -0.147, "structure_is_from": "OQMD"}], "energy_above_that_mixture_meV_per_atom": 10}, "structure": {"cell": {"a": 13.669, "b": 4.415, "c": 7.893, "beta": 124.9}, "sites": [["Ti", "2a", 0, 0, 0], ["Ti", "4i", 0.0791, 0, 0.4239], ["Ti", "4i", 0.1745, 0, 0.8542], ["Nb", "4i", 0.3357, 0, 0.6798], ["Mo", "2d", 0, 0.5, 0.5], ["Mo", "4i", 0.2549, 0, 0.2649], ["Mo", "4i", 0.4216, 0, 0.0956]], "relaxed_in": "r²SCAN", "before_relaxation": {"source": "a calculated one from the Alexandria database", "space_group": "C2/m", "cell": {"a": 13.692, "b": 4.442, "c": 7.919, "beta": 125.05}, "sites": [["Ti", "2a", 0, 0, 0], ["Ti", "4i", 0.0791, 0, 0.4238], ["Ti", "4i", 0.1744, 0, 0.8538], ["Nb", "4i", 0.3355, 0, 0.6783], ["Mo", "2d", 0, 0.5, 0.5], ["Mo", "4i", 0.2547, 0, 0.263], ["Mo", "4i", 0.4213, 0, 0.0947]]}}, "notes_on_the_results": {"notes": ["The relaxed crystal is itself among the listed phases, one from Alexandria.", "No lower state came from starting with parallel or opposed spins."]}, "run_times": {"relaxation_and_ground_state": ["The learned potential PET-MAD, first guess at the structure, which DFT may not use (12 atoms): 13 s on 4 vCPUs (Intel Xeon).", "r²SCAN single point, 19 runs (12 atoms): from 12 s (192 k-points, light settings) to 87 s (192 k-points, spin-polarised, light settings) on 4 vCPUs, summing to 11 min.", "r²SCAN single point, 2 runs (spin-polarised, light settings): 12 s (12 atoms, 192 k-points) and 24 s (24 atoms, 120 k-points) on 16 vCPUs (AMD EPYC).", "r²SCAN single point (24 atoms, 96 k-points, spin-polarised, light settings): 3 s on one H100 GPU.", "r²SCAN relaxation (12 atoms, 225 k-points, 6 steps): 4 s on one H100 GPU.", "r²SCAN single point with band energies (12 atoms, 240 k-points, bands at 296 k-points): 95 s on 4 vCPUs (Intel Xeon Platinum 8488C).", "Together these used 61 vCPU-minutes and 7 s of an H100."]}}